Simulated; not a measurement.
{"formula": "HfFeGe", "space_group": "P-62m", "property": "surface energy and work function", "of": {"face": "(1 0 -1 0)", "termination": "Hf, with Ge at 0.43 Å beneath it as cut"}, "method": {"name": "r²SCAN on a slab", "program": "dft", "known_error": "In our r²SCAN tests on four faces of Fe and Ni, work functions were 0.25 to 1.0 eV too low, and Fe's mean surface energy matched measurement; other magnets' are untested."}, "notes": ["The slab was started in the crystal's magnetic order, and no other was tried at the face.", "The surface stress is rough: in our test on one face of a metal, it went from 0.8 to 1.9 N/m with the mesh and the thickness.", "The moments are sizes, for each element's outermost atoms, however deep those lie. Each is within a sphere whose radius is about 0.4 of its atom's shortest bond, so a change in that bond at the face changes the value by that alone.", "The cut breaks 16.5 Hf–Fe (2.91 Å), 16.5 Hf–Ge (2.71 Å), 16.5 Hf–Hf (3.50 to 3.51 Å) and 8.3 Fe–Ge (2.56 Å) bonds per nm², for the two new faces together.", "The slab is bare and stoichiometric. A learned potential (PET-OMat) chose its cut and starting positions, from which r²SCAN relaxed it. A reconstruction may have been missed, and no other thickness was tried.", "The values leave out spin–orbit coupling.", "The remaining notes are on the crystal's structure and ground state.", "A real form can lie above another if it is made at high pressure or temperature. DFT can also misrank two forms, as r²SCAN puts rutile above anatase, and hcp Co above bcc.", "r²SCAN puts the magnetic metals Cr, Fe and Co too low in energy beside many of their compounds, so one that has been made can seem unstable, most of all where that element is among its competing phases.", "r²SCAN can give a metal moments that are too large, or that the real one lacks, and can choose the wrong order."], "caution": "The crystal's structure or ground state is in some doubt; see the notes after the results.", "values": {"surface_energy_J_per_m2": 2.3, "work_function_eV": 3.9, "tensile_surface_stress_averaged_over_directions_N_per_m": 2.0, "outer_atoms_move_out_from_slab_middle_A": {"Hf": -0.18}, "moment_within_spheres_of_topmost_atoms_μB": {"Fe": 2.9}, "their_moment_within_spheres_in_the_crystal_μB": {"Fe": 2.2}}, "structure": {"cell": {"a": 6.698, "c": 3.609}, "sites": [["Hf", "3f", 0.4088, 0, 0], ["Fe", "3g", 0.7507, 0, 0.5], ["Ge", "1a", 0, 0, 0], ["Ge", "2d", "1/3", "2/3", 0.5]], "relaxed_in": "r²SCAN", "starting_structure": "a calculated one from the Materials Project", "slab": {"atoms": 18, "thickness_A": 11.6, "surface_cell": {"a": 3.61, "b": 6.71, "gamma": 90.0}}}, "ground_state": {"method": "r²SCAN", "program": "dft", "energy_above_hull_meV_per_atom": 21, "magnetic_order": "ferrimagnetic", "kind_of_order_is_decided_in_this_method": false}, "notes_on_the_results": {"notes": ["The remaining notes are on the crystal's structure and ground state.", "The crystal lies 21 meV per atom above another structure of this formula, one from our own calculations in space group Pnma.", "The magnetic order is undecided, since most of the net moment is that of Fe spins, alone or in chains or layers, on which the other spins' couplings largely cancel, and no order was obtained that differs only in that these alternate.", "A non-collinear magnetic order, of which none was calculated, is likely to be lower.", "In its magnetic order, a distortion shifts atoms by up to 0.01 Å, which is averaged out in the structure that is given."]}, "run_times": {"this_property": ["The learned potential PET-OMat, first guess at the structure, which DFT may not use (9 atoms): 10 s on 4 vCPUs (Intel Xeon).", "The learned potential PET-OMat, screening and relaxations of candidate slabs, 3 runs (at most 96 atoms): from 40 s (1 face) to 4.0 min (10 faces) on 16 vCPUs (AMD EPYC), summing to 5.6 min.", "r²SCAN relaxation in a fixed cell, 3 runs (spin-polarised, cell with vacuum): from 85 s (18 atoms, 60 k-points, 6 steps) to 10 min (45 atoms, 25 k-points, 7 steps) on 16 vCPUs (AMD EPYC), summing to 13 min.", "r²SCAN single point, 6 runs (spin-polarised): from 55 s (9 atoms, 1,458 k-points) to 7.5 min (45 atoms, 64 k-points, cell with vacuum) on 16 vCPUs (AMD EPYC), summing to 17 min.", "Together these used 9.5 vCPU-hours.", "These runs were for 3 cuts of its faces together."]}}